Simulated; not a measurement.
{"reaction": "[Hf(OH)₆]²⁻ + C₆H₅NO₂ ⇌ [Hf(C₆H₄NO₂)(OH)₅]²⁻ + H₂O", "what": "Exchange of hydroxide, oxide or water for C₆H₅NO₂, to give Hf(IV) with 1 × picolinate, at a net charge of −2", "ligand": {"name": "picolinate", "as_a_neutral_molecule": "C₆H₅NO₂", "SMILES_without_its_movable_protons,_and_with_its_donors_numbered": "[n:1]1ccccc1C([O-:2])=[O:3]"}, "about": "An equilibrium in water at 25 °C and infinite dilution, of the sort that decides what wet etches, cleans and polishes dissolve and keep in solution. A complex here has one central atom, and is given in its lowest form found, with whatever number of bound waters that has. Ions and ligands are crossed to fill series, so many of these species would really precipitate, polymerise or react further, or form too slowly to be seen, and none of that is considered.", "series": ["Exchange of hydroxide, oxide or water for C₆H₅NO₂, to give M(IV) with 1 × picolinate, at a net charge of −2", "Exchange of hydroxide, oxide or water for L, with a charge of 0, to give Hf(IV) with 1 × L, at a net charge of −2", "Exchange of hydroxide, oxide or water for C₆H₅NO₂, to give Hf(IV) with n × picolinate, at a net charge of −2", "Exchange of hydroxide, oxide or water for C₆H₅NO₂, to give Hf(IV) with 1 × picolinate, at a net charge of q"], "method": {"solvent": "There are two models of the water, both inside a continuum. The fuller one gives each solute 12 explicit outer waters, beyond any that are bound to its centre. The other has no outer waters. The continuum has no hydrogen bonds, and hydrates small or highly charged ions too weakly, so without outer waters a reaction that neutralises charge is often too favourable by many powers of ten.", "structures": "The learned potential OrbMol-v2, with a cheap continuum and corrections from DFT, searched the number of bound waters, the donors, the protons' places, the shape and the conformation. The lowest forms were then relaxed in B3LYP-D4 by PySCF, in C-PCM water with SMD's radii, with def2-SVP on H to F, def2-TZVP on heavier atoms (less the main groups' f functions), and diffuse functions on N, chalcogens and halogens. They were ranked by their free energy in ωB97M-V, the main method, less 8 kJ/mol for each bound water, which is our estimate of its gain from outer waters. The lowest was given outer waters, as were any close second and any likely form with one or two more bound waters, which may last only among outer ones. The lowest of those was then taken, by that method and the potential's vibrations, or by DFT's own where those were in doubt. It's used in every method. The model with no outer waters uses the form from which that cluster was begun, which needn't be its own lowest. Except under its clusters, a species is described below as it is with no outer waters.", "outer_waters": "The learned potential searched about 250 arrangements of the outer waters on that form, and B3LYP-D4 relaxed the whole of the likeliest cluster in which the solute keeps its protons and ligands. Its vibrations are from one-sided differences of DFT's forces, less the potential's estimate of their anharmonic error. A solute X has the chemical potential of X(H₂O)₁₂, less that of (H₂O)₁₂ at a twelfth of the liquid's concentration. One minimum so stands for the liquid's many arrangements. Bound waters may come off as it relaxes, which leaves more than 12 outer ones, and those further ones are subtracted at water's own chemical potential. The solute's conformation isn't searched again among the waters, so it may keep an inner hydrogen bond that they would really open. A free ligand, or an ion with only water's ligands, usually has the mean of two or three independent searches. Any CCSD(T) value with outer waters is ωB97M-V's, plus what CCSD(T) changes in the reaction without them, in which each proton is for this counted as H₃O⁺ less H₂O. There is none if a species has another form among the waters.", "free_energies": "All methods share the terms for nuclear motion: a rigid rotor with B3LYP-D4's unscaled harmonic vibrations, from differences of its forces, with Grimme's free-rotor entropy for modes under about 100 cm⁻¹. Small imaginary wavenumbers, which waters' nearly free turns often give, count as real. The terms include the spin's multiplicity and the symmetry number, which for a complex and its clusters is that of its donors on the nearest ideal polyhedron, halved if it's chiral and its ligand isn't. A linear complex has the whole molecule's, if that is larger. Other forms, conformers and orbital degeneracy aren't counted. Solutes are at 1 mol/L, and water is the pure liquid.", "stand_ins": "So it searched again, with a closed-shell element standing in for the centre, for the forms and outer waters of [Hf(OH)₆]²⁻, and for the forms and outer waters of [Hf(C₆H₄NO₂)(OH)₅]²⁻. DFT relaxed both results with the real element, and the second was taken if it was clearly lower or a new form.", "energies": "Final energies are single points by PySCF, in the def2-TZVPD basis with density fitting, in SMD's continuum of water at 25 °C, with SMD18's radii for Br and I and at least 2 Å for each metal. Elements past Kr have def2's scalar-relativistic core potentials, and there is no other relativity, no spin–orbit coupling and no counterpoise correction. The second continuum is C-PCM, with 1.2 times the van der Waals radii (1.32 Å for H, and at least 2.4 Å for metals) and no surface tensions. The values in a vacuum are on the same structures. There most ions with two or more negative charges don't bind their last electrons, which only the basis holds in. CCSD(T) is a composite estimate of its basis limit in a vacuum, with ωB97M-V's solvation energy added: Hartree–Fock in quadruple zeta, MP2's correlation extrapolated from triple and quadruple zeta (both by PySCF), and Psi4's DLPNO-CCSD(T) less its local MP2 in triple zeta, with its normal cut-offs, but for a tight one on pairs and looser ones on triples. The bases are jun-cc-pV(n+d)Z for H, B to F and Al to Cl, cc-pwCVnZ for the d block, and aug-cc-pwCVnZ less its highest diffuse shell for the heavier p block, with core potentials from Cu on. The d block's outer cores and the heavier p block's d shells are correlated, and other cores are frozen. On 14 small reactions of ours, the local approximation was 0.014 eV (0.6% of their mean size) from canonical CCSD(T) on average, and at most 0.04 eV (3%), and bound every complex a little too weakly.", "water": "With outer waters, a water molecule's chemical potential is the step from (H₂O)₁₂ to (H₂O)₁₃, by the means of about 16 searches of each. Without them, it's that of one molecule in the continuum, at 55.34 mol/L.", "properties": "Charges, spins and Wiberg's bond orders are of ωB97M-V's orbitals in SMD, in intrinsic atomic orbitals that are built on the free atoms' Hartree–Fock orbitals. The frontier levels are that calculation's too, where the lowest empty one is often a diffuse state, and the dipole is about the centre of mass.", "tests": "Of 464 species that were searched again with twice the starts, 13 came out over 14 kJ/mol lower with outer waters, which is 2.5 powers of ten in a constant, and 13 as much higher. The largest fall was 25 kJ/mol. Of 925 searches of outer waters on ions that had several, 1 ended over 25 kJ/mol above their middle one, or the lower of two. Such a stray is left out, but wouldn't be noticed in a complex with a ligand, which nearly always has only one. In 189 reactions with no outer waters, ωB97M-V/def2-QZVPPD was 2.9 kJ/mol from the main method on average (4.2% of their free energies' mean size). In 189 reactions with no outer waters, ωB97M-V by Psi4 was 0.9 kJ/mol from the main method on average (1.3% of their free energies' mean size).", "runs": "The runs below include those on rival forms, whose warnings needn't apply to the forms that are used."}, "doubts": ["Some of these results are doubtful; see the notes after them."], "results": [{"model": "with 12 outer waters", "equation": "[Hf(OH)₆]²⁻ + C₆H₅NO₂ ⇌ [Hf(C₆H₄NO₂)(OH)₅]²⁻ + H₂O", "known_error": "We found too few measured constants of this sort to check it. As a rough guide, this is the check of our binding constants. Against 553 binding constants that were measured, or follow from measured constants, ωB97M-V's values with 12 outer waters were 2.5 powers of ten off on average (50% of their mean size), with a mean error of +1.8.", "scatter": "Independent searches of one solute's outer waters scatter by about 6 kJ/mol, which here is a standard deviation of about 1.3 in the value.", "log₁₀ K of exchange": {"ωB97M-V": 5.6, "PBE0-D3(BJ)": 4.7, "r²SCAN-D4": 4.5, "CCSD(T)": 6.0}, "agreement": "The 4 methods agree in sign, and span 1.5, or 27% of ωB97M-V's value. They share the structures and the model of the water, whose errors aren't in that spread."}, {"model": "with no outer waters", "equation": "[Hf(OH)₆]²⁻ + C₆H₅NO₂ ⇌ [Hf(C₆H₄NO₂)(OH)₅]²⁻ + H₂O", "known_error": "We found too few measured constants of this sort to check it. As a rough guide, this is the check of our binding constants. Against 553 binding constants that were measured, or follow from measured constants, ωB97M-V's values with no outer waters were 9.3 powers of ten off on average (185% of their mean size), with a mean error of +9.3.", "log₁₀ K of exchange": {"ωB97M-V": 6.4, "PBE0-D3(BJ)": 5.6, "r²SCAN-D4": 6.0, "LC-ωPBE-D3(BJ)": 5.5, "CCSD(T)": 6.8}, "agreement": "The 5 methods agree in sign, and span 1.3, or 20% of ωB97M-V's value. They share the structures and the model of the water, whose errors aren't in that spread.", "in_another_continuum": {"ωB97M-V in C-PCM": 9.2}}], "free_energy's_parts_kJ_per_mol": {"ωB97M-V energy in a vacuum": -219.9, "ωB97M-V SMD solvation": 157.0, "B3LYP-D4 nuclear motion, with spin and symmetry": 26.1, "total with no outer waters": -36.8, "ωB97M-V change to the model with outer waters": 4.6, "total with 12 outer waters": -32.2}, "species": [{"species": "[Hf(OH)₆]²⁻", "spin": "singlet", "coordination_number": 6, "shape": "octahedral", "bonds_to_the_centre": [{"donor": "OH", "B3LYP-D4_lengths_Å": [2.108, 2.112, 2.114, 2.118, 2.126, 2.126], "ωB97M-V_bond_orders": [0.65, 0.64, 0.63, 0.62, 0.61, 0.61]}], "ωB97M-V_charges_e": {"Hf": 1.63, "OH, on average": -0.6}, "most_positive_proton": {"on": "O", "ωB97M-V_charge_e": 0.374, "B3LYP-D4_bond_length_Å": 0.967}, "ωB97M-V_levels_eV": {"highest filled": -9.742, "lowest empty": 0.902}, "ωB97M-V_dipole_D": 4.45, "ωB97M-V_SMD_solvation_energy_kJ_per_mol": -929.7, "CCSD_T1_diagnostic": 0.016, "B3LYP-D4_zero_point_energy_kJ_per_mol": 187.4, "B3LYP-D4_symmetric_stretch_of_the_bonds_to_the_centre_cm⁻¹": 537, "symmetry_number": 24, "searched": {"relaxations by the learned potential": 528, "constitutions ranked by DFT": 17, "forms that DFT began to relax": 11}, "its_clusters_with_outer_waters": [{"hydrogen_bonds_given_to_the_outer_waters": 6, "hydrogen_bonds_taken_from_them": 11, "ωB97M-V_charge_on_them_e": -0.8, "B3LYP-D4_bonds_to_the_centre_Å": {"OH": [2.093, 2.116, 2.118, 2.132, 2.136, 2.139]}, "ωB97M-V_chemical_potential_less_that_with_no_outer_waters_kJ_per_mol": -43.4}, {"hydrogen_bonds_given_to_the_outer_waters": 4, "hydrogen_bonds_taken_from_them": 11, "ωB97M-V_charge_on_them_e": -0.84, "B3LYP-D4_bonds_to_the_centre_Å": {"OH": [2.063, 2.105, 2.118, 2.138, 2.14, 2.162]}, "ωB97M-V_chemical_potential_less_that_with_no_outer_waters_kJ_per_mol": -56.5}, {"hydrogen_bonds_given_to_the_outer_waters": 4, "hydrogen_bonds_taken_from_them": 11, "ωB97M-V_charge_on_them_e": -0.83, "B3LYP-D4_bonds_to_the_centre_Å": {"OH": [2.102, 2.112, 2.114, 2.127, 2.134, 2.139]}, "ωB97M-V_chemical_potential_less_that_with_no_outer_waters_kJ_per_mol": -53.1}]}, {"species": "C₆H₅NO₂", "spin": "singlet", "the_ligands'_movable_protons_are_on": {"ring N": 1}, "most_positive_proton": {"on": "N", "ωB97M-V_charge_e": 0.381, "B3LYP-D4_bond_length_Å": 1.028}, "ωB97M-V_most_negative_donor's_charge_e": -0.73, "ωB97M-V_levels_eV": {"highest filled": -10.221, "lowest empty": -0.222}, "ωB97M-V_dipole_D": 16.2, "ωB97M-V_SMD_solvation_energy_kJ_per_mol": -129.1, "CCSD_T1_diagnostic": 0.0158, "B3LYP-D4_zero_point_energy_kJ_per_mol": 273.9, "symmetry_number": 1, "searched": {"relaxations by the learned potential": 352, "constitutions ranked by DFT": 4, "forms that DFT began to relax": 4}, "its_clusters_with_outer_waters": [{"hydrogen_bonds_given_to_the_outer_waters": 1, "hydrogen_bonds_taken_from_them": 3, "ωB97M-V_charge_on_them_e": -0.12, "ωB97M-V_chemical_potential_less_that_with_no_outer_waters_kJ_per_mol": 2.3}, {"hydrogen_bonds_given_to_the_outer_waters": 1, "hydrogen_bonds_taken_from_them": 4, "ωB97M-V_charge_on_them_e": -0.17, "ωB97M-V_chemical_potential_less_that_with_no_outer_waters_kJ_per_mol": 5.0}, {"hydrogen_bonds_given_to_the_outer_waters": 1, "hydrogen_bonds_taken_from_them": 3, "ωB97M-V_charge_on_them_e": -0.11, "ωB97M-V_chemical_potential_less_that_with_no_outer_waters_kJ_per_mol": -0.5}]}, {"species": "[Hf(C₆H₄NO₂)(OH)₅]²⁻", "spin": "singlet", "coordination_number": 7, "shape": "pentagonal bipyramidal", "opposite_each_other": ["OH and OH"], "bonds_to_the_centre": [{"donor": "carboxyl O of C₆H₄NO₂", "B3LYP-D4_lengths_Å": [2.318], "ωB97M-V_bond_orders": [0.33]}, {"donor": "ring N of C₆H₄NO₂", "B3LYP-D4_lengths_Å": [2.545], "ωB97M-V_bond_orders": [0.26]}, {"donor": "OH", "B3LYP-D4_lengths_Å": [2.098, 2.11, 2.125, 2.125, 2.138], "ωB97M-V_bond_orders": [0.65, 0.63, 0.65, 0.62, 0.61]}], "ωB97M-V_charges_e": {"Hf": 1.6, "C₆H₄NO₂": -0.61, "OH, on average": -0.6}, "most_positive_proton": {"on": "O", "ωB97M-V_charge_e": 0.372, "B3LYP-D4_bond_length_Å": 0.966}, "ωB97M-V_levels_eV": {"highest filled": -9.654, "lowest empty": 0.484}, "ωB97M-V_dipole_D": 16.57, "ωB97M-V_SMD_solvation_energy_kJ_per_mol": -871.0, "CCSD_T1_diagnostic": 0.016, "B3LYP-D4_zero_point_energy_kJ_per_mol": 408.3, "symmetry_number": 1, "searched": {"relaxations by the learned potential": 440, "constitutions ranked by DFT": 34, "forms that DFT began to relax": 18}, "other_forms": [{"form": "[Hf(C₆H₄NO₂)(OH)₅]²⁻", "spin": "singlet", "shape": "octahedral", "donors": {"carboxyl O of C₆H₄NO₂": 1, "OH": 5}, "free_energy_above_it_with_no_outer_waters_kJ_per_mol": {"ωB97M-V": -4.1, "PBE0-D3(BJ)": -7.4, "r²SCAN-D4": -3.0, "LC-ωPBE-D3(BJ)": -5.0}}], "B3LYP-D4_harmonic_wavenumbers_cm⁻¹": "41 45 68 102 120 126 148 156 168 177 182 201 207 224 244 248 274 288 321 355 394 405 412 423 426 433 434 462 516 537 544 554 626 644 669 677 714 716 779 854 863 939 1022 1034 1049 1063 1104 1148 1205 1291 1338 1416 1466 1502 1620 1636 1658 3200 3214 3226 3229 3813 3819 3828 3831 3839", "B3LYP-D4_atoms_Å": "Hf 0.000 0.000 0.000; N 2.028 -0.181 1.527; C 2.623 -1.325 1.887; C 3.731 -1.362 2.737; C 4.240 -0.163 3.235; C 3.621 1.031 2.861; C 2.520 0.977 2.006; C 1.801 2.226 1.553; O 0.822 2.029 0.762; O 2.183 3.342 1.955; H 2.190 -2.235 1.473; H 4.178 -2.322 2.999; H 5.104 -0.156 3.903; H 3.977 1.996 3.220; O -1.065 1.547 -1.021; O -1.646 -0.970 -0.930; O 1.502 0.196 -1.468; O -0.987 0.057 1.850; O 0.453 -2.072 0.123; H -0.677 2.406 -0.806; H -2.237 -0.305 -1.308; H 2.236 -0.431 -1.418; H -0.598 0.543 2.589; H -0.219 -2.567 -0.365", "forms_compared_with_outer_waters": {"about": "Each is from its own search, and as DFT left it. Their free energies are by ωB97M-V and the learned potential's vibrations, and are unsure by about 10 kJ/mol. ", "forms": [{"form": "[Hf(C₆H₄NO₂)(OH)₅]²⁻", "spin": "singlet", "shape": "pentagonal bipyramidal", "donors": {"ring N of C₆H₄NO₂": 1, "carboxyl O of C₆H₄NO₂": 1, "OH": 5}, "free_energy_kJ_per_mol": 0}, {"form": "[Hf(C₆H₄NO₂)(OH)₅]²⁻", "spin": "singlet", "shape": "octahedral", "donors": {"carboxyl O of C₆H₄NO₂": 1, "OH": 5}, "free_energy_kJ_per_mol": 12}]}, "its_clusters_with_outer_waters": [{"hydrogen_bonds_given_to_the_outer_waters": 1, "hydrogen_bonds_taken_from_them": 10, "ωB97M-V_charge_on_them_e": -0.79, "B3LYP-D4_bonds_to_the_centre_Å": {"carboxyl O of C₆H₄NO₂": [2.259], "ring N of C₆H₄NO₂": [2.508], "OH": [2.092, 2.121, 2.134, 2.138, 2.164]}, "ωB97M-V_chemical_potential_less_that_with_no_outer_waters_kJ_per_mol": -53.1}], "the_first_cluster's_B3LYP-D4_atoms_Å": "Hf 0.000 0.000 0.000; N 2.176 -0.289 1.214; C 2.780 -1.455 1.474; C 3.991 -1.535 2.166; C 4.599 -0.359 2.603; C 3.973 0.859 2.330; C 2.765 0.847 1.635; C 2.025 2.114 1.297; O 0.921 1.947 0.680; O 2.496 3.222 1.615; H 2.273 -2.347 1.110; H 4.441 -2.511 2.353; H 5.546 -0.387 3.147; H 4.404 1.809 2.645; O -1.294 1.612 -0.641; O -1.738 -0.921 -0.837; O 1.219 0.304 -1.673; O -0.759 -0.067 1.979; O 0.447 -2.086 -0.075; H -0.891 2.459 -0.405; H -2.433 -0.281 -1.044; H 1.504 -0.511 -2.119; H -0.386 0.519 2.651; H -0.300 -2.574 -0.446; O 1.477 4.634 -2.468; H 1.232 3.733 -2.815; H 2.398 4.762 -2.740; O -1.993 1.832 -3.152; H -1.773 1.740 -2.168; H -2.688 2.503 -3.214; O -3.407 -0.482 2.264; H -2.428 -0.301 2.215; H -3.491 -1.333 1.794; O -2.783 -2.891 0.637; H -2.082 -3.016 1.312; H -2.433 -2.134 0.084; O 0.780 2.216 -3.463; H -0.199 2.209 -3.511; H 0.980 1.496 -2.794; O -0.495 -2.777 2.427; H -0.670 -1.811 2.525; H 0.007 -2.753 1.579; O -2.027 -4.509 -1.603; H -2.304 -4.024 -0.795; H -1.788 -3.799 -2.234; O -1.194 -2.230 -3.125; H -1.384 -1.714 -2.292; H -1.472 -1.621 -3.847; O -1.979 -0.250 -4.925; H -2.000 0.506 -4.287; H -1.269 -0.029 -5.546; O -3.835 1.579 0.367; H -2.913 1.628 0.005; H -3.783 0.858 1.032; O 1.180 5.289 0.234; H 1.280 5.020 -0.706; H 1.615 4.569 0.743; O 1.543 -2.540 -2.554; H 1.335 -2.452 -1.591; H 0.643 -2.470 -2.945"}], "notes_on_the_results": {"doubts": ["[Hf(OH)₆]²⁻: In a cluster with outer waters: It has an imaginary wavenumber of 114i cm⁻¹, which was counted as real, so it may not be a minimum."]}, "run_times": ["a search by a learned potential (OrbMol-v2, with a cheap continuum), with single points by B3LYP-D4 in C-PCM water in PySCF, 3 runs (3 to 14 atoms): 18 to 163 s each on 8 vCPUs (AMD EPYC).", "relaxation of the likeliest forms by B3LYP-D4 in C-PCM water, in PySCF, 3 runs (13 to 16 atoms): 139 to 175 s each on 8 vCPUs (AMD EPYC).", "a search by a learned potential (OrbMol-v2, with a cheap continuum), with single points and forces by B3LYP-D4 in C-PCM water in PySCF, 2 runs (14 to 19 atoms): 185 to 246 s each on 8 vCPUs (AMD EPYC).", "a search by a learned potential (OrbMol-v2, with a cheap continuum and a closed-shell stand-in for the centre), with single points by B3LYP-D4 in C-PCM water in PySCF (13 atoms): 66 s on 8 vCPUs (Intel Xeon).", "a search by a learned potential (OrbMol-v2, with a cheap continuum and a closed-shell stand-in for the centre), with single points and forces by B3LYP-D4 in C-PCM water in PySCF (19 atoms): 197 s on 8 vCPUs (AMD EPYC).", "relaxation of the likeliest forms by B3LYP-D4 in C-PCM water, in PySCF, 3 runs (3 to 14 atoms): 17 to 112 s each on 4 vCPUs (AMD EPYC).", "vibrations by B3LYP-D4 in C-PCM water, in PySCF, 2 runs (3 to 14 atoms): 5 to 304 s each on 4 vCPUs (AMD EPYC, Intel Xeon).", "def2-TZVPD single points in PySCF, in four functionals in SMD water, and in ωB97M-V also in C-PCM and a vacuum, 5 runs (3 to 14 atoms): 11 to 313 s each on 4 vCPUs (AMD EPYC).", "vibrations by B3LYP-D4 in C-PCM water, in PySCF, 3 runs (13 to 24 atoms): 157 to 1,245 s each on 16 vCPUs (AMD EPYC, Intel Xeon).", "a search for forms with more bound waters by a learned potential (OrbMol-v2, with a cheap continuum), with single points by B3LYP-D4 in C-PCM water in PySCF, 2 runs (19 to 30 atoms): 61 to 234 s each on 8 vCPUs (AMD EPYC).", "a search of outer waters by a learned potential (OrbMol-v2, with a cheap continuum), 8 runs (49 to 60 atoms): 453 to 1,787 s each on 32 vCPUs (AMD EPYC, Intel Xeon).", "relaxation with outer waters by B3LYP-D4 in C-PCM water, in PySCF, 9 runs (49 to 50 atoms): 537 to 993 s each on 16 vCPUs (AMD EPYC, Intel Xeon).", "a search of outer waters by a learned potential (OrbMol-v2, with a cheap continuum), with a closed-shell stand-in for the centre, 5 runs (49 to 60 atoms): 694 to 2,038 s each on 32 vCPUs (AMD EPYC, Intel Xeon).", "vibrations with outer waters by B3LYP-D4 in C-PCM water, in PySCF, 15 runs (49 to 60 atoms): 1,106 to 5,177 s each on 32 vCPUs (AMD EPYC, Intel Xeon).", "def2-TZVPD single points in PySCF, in three functionals in SMD water, 6 runs (49 to 50 atoms): 861 to 951 s each on 16 vCPUs (AMD EPYC, Intel Xeon).", "a search by a learned potential (OrbMol-v2, with a cheap continuum), with single points and forces by B3LYP-D4 in C-PCM water in PySCF (30 atoms): 904 s on 16 vCPUs (AMD EPYC).", "relaxation of the likeliest forms by B3LYP-D4 in C-PCM water, in PySCF, 2 runs (27 atoms): 1,117 to 1,382 s each on 16 vCPUs (AMD EPYC).", "a search by a learned potential (OrbMol-v2, with a cheap continuum and a closed-shell stand-in for the centre), with single points and forces by B3LYP-D4 in C-PCM water in PySCF (30 atoms): 859 s on 16 vCPUs (AMD EPYC).", "def2-TZVPD single points in PySCF, in four functionals in SMD water, and in ωB97M-V also in C-PCM and a vacuum, 6 runs (24 atoms): 525 to 985 s each on 8 vCPUs (AMD EPYC, Intel Xeon).", "relaxation with outer waters by B3LYP-D4 in C-PCM water, in PySCF, 4 runs (60 atoms): 897 to 2,728 s each on 32 vCPUs (AMD EPYC).", "def2-TZVPD single points in PySCF, in three functionals in SMD water, 2 runs (60 atoms): 1,019 to 1,221 s each on 32 vCPUs (AMD EPYC)."]}